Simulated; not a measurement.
{"formula": "C12H9I2N3Pb", "space_group": "Cc", "property": "refractive index and optical absorption", "method": {"name": "r²SCAN+rVV10 by independent particles, moved to HSE06's gap, without excitons, local fields, phonons or spin–orbit coupling", "program": "dft", "known_error": "In our tests on 54 crystals with direct gaps over 1.2 eV, it missed the refractive index measured below the gap by 3% on average, while Abbe numbers were about a quarter too high, and absorption near the edge was often only half the measured."}, "notes": ["The onsets share the error of HSE06's gap. In our tests on 150 semiconductors to which it gave 1 to 4 eV, HSE06 missed the measured gap by 0.3 eV on average, and was up to about 1 eV too narrow in ionic ones.", "In our tests on five halides of Tl or Pb, HSE06's gap with the coupling was 0.4 to 1.0 eV narrower than the measured one.", "Coordinates of k are in the reciprocal axes of the conventional cell."], "caution": "The crystal's structure or ground state is in some doubt; see the notes after the results.", "values": {"refractive_index_at_long_wavelengths": 2.11, "electronic_permittivity": 4.45, "refractive_index_at_589_nm": 2.29, "refractive_index_at_589_nm_by_polarisation": {"at 3° from a": 2.04, "along b": 2.25, "nearly perpendicular to the ab plane": 2.56}, "birefringence_at_long_wavelengths": 0.374, "birefringence_at_589_nm": 0.517, "abbe_number": null, "onset_of_direct_absorption_at_1_per_μm_eV": 2.53, "onset_above_band_gap_eV": 0.15, "onset_of_direct_absorption_at_10_per_μm_eV": 2.7, "direct_absorption_at_589_nm_per_μm": 0, "efficiency_of_an_ideal_solar_cell_0.5_μm_thick_by_direct_absorption_percent": 11.1}, "structure": {"cell": {"a": 9.89, "b": 19.403, "c": 8.159, "beta": 115.74}, "sites": [["Pb", "4a", 0.0049, 0.0427, 0.0054], ["C", "4a", 0.0188, 0.3407, 0.0823], ["C", "4a", 0.0345, 0.7869, 0.5939], ["C", "4a", 0.057, 0.277, 0.1857], ["C", "4a", 0.1179, 0.2752, 0.3765], ["C", "4a", 0.1369, 0.1529, 0.3661], ["C", "4a", 0.1574, 0.2132, 0.4671], ["C", "4a", 0.339, 0.2935, 0.0269], ["C", "4a", 0.365, 0.353, 0.1338], ["C", "4a", 0.3749, 0.2303, 0.1101], ["C", "4a", 0.4371, 0.2258, 0.302], ["C", "4a", 0.4656, 0.289, 0.3989], ["C", "4a", 0.4669, 0.1624, 0.3953], ["N", "4a", 0.0326, 0.4014, 0.1683], ["N", "4a", 0.0765, 0.1529, 0.1861], ["N", "4a", 0.4277, 0.3506, 0.3138], ["H", "4a", 0.0097, 0.4456, 0.0964], ["H", "4a", 0.0824, 0.4064, 0.3048], ["H", "4a", 0.1355, 0.3224, 0.4546], ["H", "4a", 0.171, 0.1033, 0.4335], ["H", "4a", 0.2046, 0.2101, 0.6141], ["H", "4a", 0.2898, 0.2991, 0.8803], ["H", "4a", 0.3328, 0.4034, 0.0711], ["H", "4a", 0.3541, 0.1831, 0.0313], ["H", "4a", 0.4425, 0.115, 0.3171], ["I", "4a", 0.2585, 0.0444, 0.862], ["I", "4a", 0.2531, 0.4469, 0.6624]], "relaxed_in": "r²SCAN+rVV10", "starting_structure": "a measured one from the Crystallography Open Database"}, "ground_state": {"method": "r²SCAN+rVV10", "program": "dft", "energy_above_hull_meV_per_atom": 147, "magnetic_order": "none"}, "notes_on_the_results": {"notes": ["Every transition is moved up by 0.64 eV, which makes the least direct gap 2.53 eV, as in HSE06. The band gap in HSE06 is 2.38 eV, and without phonons nothing is absorbed between the two.", "The transition across r²SCAN+rVV10's least direct gap, at a point near k = (0.29, 1, −0.44), is weak: its Kane energy 2|p|²/m is 0.05 eV, as a mean over polarisations. The first transition at that point whose mean Kane energy is 1 eV or more lies 1.60 eV higher.", "The polarisations' onsets lie close together: their spread, from where one reaches 1 per μm to where all do, is 0.02 eV.", "Up to 10 eV, the mean ε₂, smoothed by 0.1 eV, has 5 peaks, of which the lowest in energy and the most prominent are 2.5 at 3.1 eV, 4.5 at 4.2 eV, 6.1 at 4.9 eV and 3.3 at 8.1 eV.", "The mean index rises by 0.3774 from 656 to 486 nm, for an Abbe number of 3.4, which doesn't count, since the crystal absorbs at or near those wavelengths.", "Sunlight (AM1.5G) offers 7.8 mA/cm² above the band gap of 2.38 eV, of which a film 500 nm thick on a mirror, with no reflection at its front, absorbs 5.8 by direct transitions. With only the radiative loss of a perfect absorber with that gap, a film's efficiency would be 11.1%.", "Local fields would lower the index and the absorption most for light polarised perpendicular to its chains. If p, d or f levels of Pb and I form a band edge, spin–orbit coupling mixes them, which can brighten a weak or forbidden transition, though not one that parity forbids.", "The remaining notes are on the crystal's structure and ground state.", "Spin–orbit coupling narrows the gap in r²SCAN+rVV10 little, if at all. In our tests on such compounds of Pb, Bi or Po, that gap was typically 20 to 30% narrower than HSE06's, which may itself be too wide."]}, "run_times": {"this_property": ["HSE06 single point with band energies (54 atoms, 20 k-points, bands at 5 k-points): 55 s on 32 vCPUs (AMD EPYC).", "r²SCAN+rVV10 single point with independent-particle optics (54 atoms, 24 k-points, 274 bands, k·p interpolation between the k-points): 70 s on 16 vCPUs (AMD EPYC).", "r²SCAN+rVV10 single point with independent-particle optics (54 atoms, 24 k-points, 1 k-point for the optics, 75 empty bands): 55 s on 16 vCPUs (AMD EPYC).", "Together these used 63 vCPU-minutes."]}}